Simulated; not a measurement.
{"formula": "Nb2Pd9Ga", "space_group": "P4/mmm", "property": "orbital make-up of the electronic states", "method": {"name": "r²SCAN, with Löwdin's projections of the states", "program": "our DFT code", "known_error": "In our tests on 61 crystals, our DFT code and VASP agreed within 0.05 eV on a centre and 1 point on a share nine times in ten, but another choice of orbitals often changes a share by 10 to 60% of itself, and typically moves a centre by 0.1 eV, or by 0.3 for an early metal's d and 0.7 for a metal's p."}, "notes": ["Our DFT code projects the states on free atoms' orbitals, made orthogonal by Löwdin's method, and our own script averages over energy, so counts and shares are approximate.", "A shell's centre is the mean energy of the middle 80% of its filled states, over all its element's atoms, and its marks are the means around their 10% and 90% points. Its count includes its share of the bonds, so a formally empty shell has one too.", "Energies are from the Fermi level, and states are counted down to −12 eV, or −17 for Nb 4d, Ga 4s and Ga 4p. A shell may have gaps between its marks, so its centre is a mean and needn't be a level. Weight in a distant band can pull a mark far out, and the centre too.", "Densities of states are of both spins, and are converged to about 5%, except beside narrow peaks and in dips. Those at the Fermi level are averaged over about 0.1 eV, so beside a steep edge they take in its tail.", "The rest of the states lies in shells that aren't named, such as most elements' outer s, or in no orbital, as between the atoms. Most metals' empty p shells aren't projected on, so their neighbours' counts and shares take in part of that weight."], "caution": "The crystal's structure or ground state is in some doubt; see the notes after the results.", "structure": {"cell": {"a": 3.917, "c": 11.805}, "sites": [["Nb", "2g", 0, 0, 0.3275], ["Pd", "1c", 0.5, 0.5, 0], ["Pd", "2e", 0, 0.5, 0.5], ["Pd", "2h", 0.5, 0.5, 0.3346], ["Pd", "4i", 0, 0.5, 0.1679], ["Ga", "1a", 0, 0, 0]], "relaxed_in": "r²SCAN", "starting_structure": "a calculated one from the Alexandria database"}, "values": {"filled_shells": {"Nb 4d": {"electrons_per_atom": 4.0, "centre_eV": -3.71, "lower_mark_eV": -6.0, "upper_mark_eV": -0.8}, "Pd 4d": {"electrons_per_atom": 9.2, "centre_eV": -3.82, "lower_mark_eV": -5.8, "upper_mark_eV": -1.8}, "Ga 4s": {"electrons_per_atom": 1.3, "centre_eV": -6.87, "lower_mark_eV": -9.0, "upper_mark_eV": -1.8}, "Ga 4p": {"electrons_per_atom": 2.1, "centre_eV": -4.16, "lower_mark_eV": -6.4, "upper_mark_eV": -0.8}}, "states_at_the_fermi_level_per_eV_per_atom": 0.76, "mean_states_per_eV_per_atom_in_ranges_from_the_fermi_level": {"−1.5 to 0 eV": 0.45, "−0.3 to 0 eV": 0.32, "0 to 0.3 eV": 1.19, "0 to 1.5 eV": 0.95}, "shares_at_the_fermi_level_percent": {"Nb 4d": 53, "Pd 4d": 30, "Ga 4p": 8, "the rest": 8}, "states_at_the_fermi_level_per_eV_per_atom_of_its_element": {"Nb 4d": 2.41, "Pd 4d": 0.3, "Ga 4s": 0.026, "Ga 4p": 0.76}}, "ground_state": {"method": "r²SCAN", "program": "our DFT code", "energy_above_hull_meV_per_atom": 44, "magnetic_order": "none", "kind_of_order_is_decided_in_this_method": false}, "notes_on_the_results": {"notes": ["Within 1.5 eV of the Fermi level the density of states, per eV and atom and averaged over about 0.1 eV, is highest (1.39) at +0.60 eV. It stays above half of that from −0.03 to +1.03 eV. Within 1.5 eV of the Fermi level it is lowest (0.079) at −0.50 eV.", "The remaining notes are on the crystal's structure and ground state.", "The magnetic order is undecided, since the lowest states are too close to rank with confidence."]}, "run_times": {"this_property": ["Our DFT code, r²SCAN single point with density of states (12 atoms, 243 k-points, 1,734-point k-mesh for the density of states): 15 s on 16 vCPUs (AMD EPYC)."]}}